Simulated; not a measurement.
{"formula": "Ti2Ni2GaBi", "space_group": "I-42d", "property": "refractive index and optical absorption", "method": {"name": "r²SCAN by independent particles, moved to HSE06's gap, without excitons, local fields, phonons or spin–orbit coupling", "program": "dft", "known_error": "In our tests on 54 crystals with direct gaps over 1.2 eV, it missed the refractive index measured below the gap by 3% on average, while Abbe numbers were about a quarter too high, and absorption near the edge was often only half the measured."}, "notes": ["If p, d or f levels of Bi form a band edge, spin–orbit coupling mixes them, which can brighten a weak or forbidden transition, though not one that parity forbids.", "The onsets share the error of HSE06's gap. In our tests on eight compounds of Cr, Fe, Co or Ni without moments, HSE06's gap was always wider than the measured one, by 0.5 to 2.3 eV, about as much as it lay above plain r²SCAN's.", "The remaining notes are on the crystal's structure and ground state.", "Without spin–orbit coupling, the gap in r²SCAN of a compound of Pb, Bi or Po can be far wider than the real one, as it is in PbTe and Bi₂Te₃."], "values": {"refractive_index_at_long_wavelengths": 4.77, "electronic_permittivity": 22.8, "refractive_index_at_589_nm": 4.51, "refractive_index_at_589_nm_by_polarisation": {"across c": 4.73, "along c": 4.03}, "birefringence_at_long_wavelengths": 0.015, "birefringence_at_589_nm": 0.699, "abbe_number": null, "onset_of_direct_absorption_at_1_per_μm_eV": 1.05, "onset_above_band_gap_eV": 0.45, "onset_of_direct_absorption_at_10_per_μm_eV": 1.38, "direct_absorption_at_589_nm_per_μm": 62, "efficiency_of_an_ideal_solar_cell_0.5_μm_thick_by_direct_absorption_percent": 13.5}, "structure": {"cell": {"a": 5.861, "c": 11.673}, "sites": [["Ti", "8c", 0, 0, 0.24], ["Ni", "8d", 0.2344, 0.25, 0.125], ["Ga", "4a", 0, 0, 0], ["Bi", "4b", 0, 0, 0.5]], "relaxed_in": "r²SCAN", "starting_structure": "a calculated one from the Open Quantum Materials Database"}, "ground_state": {"method": "r²SCAN", "program": "dft", "energy_above_hull_meV_per_atom": 0, "magnetic_order": "none"}, "notes_on_the_results": {"notes": ["Every transition is moved up by 0.05 eV, which makes the least direct gap 0.59 eV, as in HSE06. That is also its band gap.", "The transition across r²SCAN's least direct gap, at Γ, is forbidden or nearly so: its Kane energy 2|p|²/m is under 0.01 eV. The first transition at that point whose mean Kane energy is 1 eV or more lies 1.14 eV higher.", "Direct absorption that is under 1 per μm, but can still matter in a thick piece, begins at the least direct gap of 0.59 eV.", "The polarisations' onsets lie close together: their spread, from where one reaches 1 per μm to where all do, is 0.01 eV.", "Up to 8 eV, the mean ε₂, smoothed, has peaks of 31 at 1.9 eV and 19 at 4.2 eV.", "Light of 589 nm lies above the direct gap, so the index there is the real part of a complex one, which we haven't tested and which can change fast with the wavelength. The mean index doesn't rise from 656 nm to 486, where it is 5.40 and 4.02, so it has no Abbe number.", "Sunlight (AM1.5G) offers 62.6 mA/cm² above the band gap of 0.59 eV, of which a film 500 nm thick on a mirror, with no reflection at its front, absorbs 46.2. With only the radiative loss of a perfect absorber with that gap, a film's efficiency would be 13.5%."]}, "run_times": {"this_property": ["HSE06 single point with band energies (12 atoms, 75 k-points, bands at 5 k-points): 46 s on 16 vCPUs (AMD EPYC).", "r²SCAN single point with independent-particle optics, 2 runs (12 atoms, 144 k-points): 36 s (1 k-point for the optics, 57 empty bands) and 12 min (81 empty bands) on 4 vCPUs (AMD EPYC).", "Together these used 64 vCPU-minutes."]}}